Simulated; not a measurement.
{"formula": "Bi3O4Cl", "space_group": "C2/c", "property": "relaxed structure and ground state", "method": {"name": "BEEF-vdW", "program": "VASP 6.6.1", "in_general": "The crystal is relaxed with density functional theory in VASP, a plane-wave PAW code, using BEEF-vdW, a nonlocal van der Waals functional that was trained on molecules, solids and surfaces, with spin. DFT starts from a learned potential's guess (PET-MAD or PET-OMat) where that lies near the starting structure, and from the starting structure too where the guess goes far. A few collinear magnetic orders are tried wherever a moment survives, and the relaxation keeps the starting symmetry unless such an order lowers it. All this is at 0 K, for perfectly ordered crystals, without zero-point energy, spin–orbit coupling or a Hubbard U. VASP gives the energies, forces and stresses, and our own optimiser moves the atoms and the cell, with the stress corrected for the finite cutoff.", "caveats": ["Spin–orbit coupling, which is left out, may narrow this gap. In our tests on 266 insulators with bismuth, pooled over methods from PBE and r²SCAN to hybrids and G₀W₀, it took 0.45 eV off the gap in the median, and up to 1.7."]}, "structure": {"cell": {"a": 19.895, "b": 5.832, "c": 5.86, "beta": 106.82}, "sites": [["Bi", "4e", 0, 0.6992, 0.25], ["Bi", "8f", 0.1437, 0.2005, 0.4448], ["O", "8f", 0.065, 0.4302, 0.4881], ["O", "8f", 0.0907, 0.0405, 0.111], ["Cl", "4c", 0.25, 0.25, 0]], "relaxed_in": "BEEF-vdW", "starting_structure": "a measured one from the Crystallography Open Database", "before_relaxation": {"space_group": "C2/c", "cell": {"a": 19.281, "b": 5.648, "c": 5.695, "beta": 105.65}, "sites": [["Bi", "4e", 0, 0.7075, 0.25], ["Bi", "8f", 0.1466, 0.2078, 0.4332], ["O", "8f", 0.0651, 0.4337, 0.4794], ["O", "8f", 0.0931, 0.0381, 0.1074], ["Cl", "4c", 0.25, 0.25, 0]]}}, "values": {"volume_Å3_per_atom": 20.34, "density_g_per_cm3": 7.41, "formation_energy_eV_per_atom": -1.29, "band_gap_eV": 2.57, "least_direct_gap_eV": 2.64, "magnetic_order": "none"}, "measured": ["Measured at an unlisted temperature: a = 19.281 Å, b = 5.648 Å, c = 5.695 Å and β = 105.65° (Zeitschrift für Kristallographie - New Crystal Structures 213, 695, 1998; COD 8101670). The relaxed volume is 9.0% larger. In the measured cell, the relaxed fractional coordinates put every atom within 0.11 Å of its measured place."], "notes_on_the_results": {"notes": ["Relaxed Bi₃O₄Cl: space group C2/c, 16 atoms in the primitive cell, 20.34 Å³ per atom, 7.41 g/cm³", "Neighbours: Bi1 has 8 O (4 at 2.24 to 2.40 and 4 at 2.80 to 2.96 Å). Bi2 has 3 O (1 at 2.13 and 2 at 2.15 Å), 4 Cl (2 at 3.33 to 3.34 and 2 at 3.80 to 3.81 Å) and 3 Bi (2 at 3.75 and 1 at 3.83 Å) [1 more O at 3.44 Å]. O1 has 3 Bi (1 at 2.13, 1 at 2.24 and 1 at 2.40 Å). O2 has 4 Bi (2 at 2.15, 1 at 2.80 and 1 at 2.96 Å, the nearest two 121° apart). Cl has 8 Bi (4 at 3.33 to 3.34 and 4 at 3.80 to 3.81 Å). The shortest Bi–Bi distance is 3.74 Å.", "Formation energy: −1.290 eV per atom, from rhombohedral Bi (space group R-3m), O₂ molecules and Cl₂ molecules.", "Magnetism: no moments survive from a start with parallel spins.", "Band gap (BEEF-vdW): 2.57 eV, indirect, from the zone-boundary point k = (0.5, 0.5, 0) to the zone-boundary point k = (1, 0, 0). The least direct gap is 2.64 eV, at the zone-boundary point k = (1, 0, 0). Spin–orbit coupling, which is left out, may narrow this gap. In our tests on 266 insulators with bismuth, pooled over methods from PBE and r²SCAN to hybrids and G₀W₀, it took 0.45 eV off the gap in the median, and up to 1.7. Here k is in the reciprocal axes of the conventional cell."]}, "run_times": {"this_calculation": ["VASP, BEEF-vdW single point (16 atoms, 20 k-points, spin-polarised, light settings): 2.8 min on 32 vCPUs (AMD EPYC).", "The learned potential PET-OMat, finite-difference Hessian to precondition DFT's relaxation, 2 runs (16 atoms): 9 to 10 s each on 4 vCPUs.", "VASP, BEEF-vdW relaxation, 2 runs (16 atoms): 5.8 min (20 k-points, 4 steps) and 7.6 min (64 k-points, 3 steps) on 32 vCPUs (AMD EPYC).", "VASP, BEEF-vdW single point with band energies (16 atoms, 32 k-points, bands at 119 k-points): 7.0 min on 32 vCPUs (AMD EPYC).", "Together these used 12 vCPU-hours."]}}